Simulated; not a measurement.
{"formula": "Fe7O8", "space_group": "P-1", "property": "surface energy and band edges", "of": {"face": "(1 0 -1)", "terminations": ["3 O, with Fe6O2 at 0.11 Å beneath it as cut", "Fe8O8, with 3 O at 2.04 Å beneath it as cut"]}, "method": {"name": "r²SCAN+U (U = 2.5 eV on Fe) on a slab", "program": "dft"}, "notes": ["The cut breaks 19.0 Fe–O (2.02 to 2.26 Å) bonds per nm², for the two new faces together.", "The slab's two sides differ, so its energy and stress are their means, and any pair of numbers is in the order of the terminations.", "In the slab, the orbitals that have a U started from the crystal's own filling. The free atoms were slightly shaken. The outer ions' other fillings weren't searched, and one may lie lower.", "The slab is bare and stoichiometric. A learned potential (PET-OMat) chose its cut and starting positions, from which r²SCAN+U relaxed it, with its middle held.", "The remaining notes are on the crystal's structure and ground state.", "In our tests on oxides, the gap in r²SCAN with a U missed measured ones by 0.5 eV on average, and was about as often too wide as too narrow.", "r²SCAN+U can choose the wrong magnetic order, or give one to a crystal that really has none."], "caution": "Some of these results are doubtful; see the notes after them.", "values": {"mean_surface_energy_J_per_m2": null, "ionisation_energy_eV": null, "electron_affinity_eV": null}, "structure": {"cell": {"a": 6.045, "b": 6.045, "c": 10.505, "alpha": 74.01, "beta": 73.46, "gamma": 60.71}, "sites": [["Fe", "1a", 0, 0, 0], ["Fe", "1b", 0, 0, 0.5], ["Fe", "1c", 0, 0.5, 0], ["Fe", "1d", 0.5, 0, 0], ["Fe", "1e", 0.5, 0.5, 0], ["Fe", "1f", 0.5, 0, 0.5], ["Fe", "1g", 0, 0.5, 0.5], ["Fe", "1h", 0.5, 0.5, 0.5], ["Fe", "2i", 0.2408, 0.2589, 0.2512], ["Fe", "2i", 0.251, 0.7552, 0.7514], ["Fe", "2i", 0.254, 0.752, 0.2505], ["O", "2i", 0.1161, 0.1486, 0.1183], ["O", "2i", 0.1229, 0.6558, 0.6218], ["O", "2i", 0.1305, 0.1276, 0.6073], ["O", "2i", 0.1417, 0.6378, 0.1151], ["O", "2i", 0.3516, 0.8814, 0.3812], ["O", "2i", 0.3666, 0.3745, 0.893], ["O", "2i", 0.3819, 0.3577, 0.3821], ["O", "2i", 0.3988, 0.8351, 0.8742]], "relaxed_in": "r²SCAN+U (U = 2.5 eV on Fe)", "starting_structure": "a calculated one from the Materials Project", "slab": {"atoms": 90, "thickness_A": 12.9, "surface_cell": {"a": 6.05, "b": 12.2, "gamma": 90.9}}}, "ground_state": {"method": "r²SCAN+U", "program": "dft", "energy_above_hull_meV_per_atom": 69, "magnetic_order": "ferrimagnetic"}, "notes_on_the_results": {"notes": ["Those differ slightly, which adds to the error of any difference between the runs, and can by itself fail a check.", "The slab, or the cell that it's set against, may not have kept the crystal's state of spins and orbitals. So its figures are unreliable, and none is given as a value.", "The remaining notes are on the crystal's structure and ground state.", "The lowest calculated mixture of competing phases rests on the fitted energy of Fe, with which that metal's compounds are usually off by 0.1 eV for each of its atoms, and seldom by over 0.3. Alloys and other metal-rich compounds of Fe are left out in r²SCAN+U, and one of them might lower the mixture."], "on_the_method": {"known_error": "None applies, since it gives no value."}}, "run_times": {"this_property": ["The learned potential PET-OMat, first guess at the structure, which DFT may not use (30 atoms): 11 s on 4 vCPUs (Intel Xeon).", "The learned potential PET-OMat, screening and relaxations of candidate slabs, 4 runs: from 1.8 min (at most 96 atoms, 1 face) to 3.6 min (at most 96 atoms, 12 faces) on 16 vCPUs, summing to 9.8 min.", "r²SCAN+U single point, with its SCF unconverged, 2 runs (150 atoms, 15 k-points, spin-polarised, cell with vacuum): 4.6 to 5.8 h each on 32 vCPUs (Intel Xeon).", "r²SCAN+U single point, out of memory (150 atoms, 15 k-points, spin-polarised, cell with vacuum): 24 s on 32 vCPUs (Intel Xeon).", "r²SCAN+U single point, 9 runs (spin-polarised): from 48 s (30 atoms, 120 k-points) to 66 min (150 atoms, 15 k-points, cell with vacuum) on 16 vCPUs, summing to 2.4 h.", "r²SCAN+U single point (150 atoms, 45 k-points, spin-polarised, cell with vacuum): 1.7 h on 32 vCPUs (Intel Xeon).", "r²SCAN+U relaxation in a fixed cell, with its SCF unconverged (90 atoms, 8 k-points, spin-polarised, cell with vacuum): 31 min on 16 vCPUs (AMD EPYC).", "r²SCAN+U relaxation in a fixed cell (90 atoms, 8 k-points, spin-polarised, cell with vacuum, 19 steps): 15 h on 32 vCPUs (Intel Xeon).", "r²SCAN+U relaxation in a fixed cell, 4 runs (spin-polarised): from 2.5 min (30 atoms, 120 k-points, 7 steps) to 55 min (150 atoms, 8 k-points, cell with vacuum, 19 steps) on 16 vCPUs, summing to 83 min.", "r²SCAN+U single point with band energies, 3 runs (spin-polarised): from 14 s (30 atoms, 24 k-points, bands at 1 k-point) to 20 min (150 atoms, 15 k-points, bands at 17 k-points, cell with vacuum) on 16 vCPUs, summing to 21 min.", "HSE06 single point with band energies, 2 runs (30 atoms, 24 k-points, bands at 1 k-point, spin-polarised): 2.1 to 2.6 min each on 16 vCPUs (AMD EPYC).", "PBEsol+U single point, 2 runs (30 atoms, 12 k-points, spin-polarised): 22 to 33 s each on 4 vCPUs (AMD EPYC).", "PBEsol+U search for the lowest filling of the orbitals (30 atoms, 12 k-points, spin-polarised, light settings): 3.0 min on 4 vCPUs (AMD EPYC).", "HSE06 single point, with its SCF unconverged, 2 runs (90 atoms, 6 k-points, spin-polarised, cell with vacuum): 78 min to 2.1 h each on 32 vCPUs (Intel Xeon).", "Together these used 1066 vCPU-hours.", "These runs were for 3 cuts of its faces together."]}}